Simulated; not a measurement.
{"formula": "CsRbSe3", "space_group": "Cmc2_1", "property": "band gap", "method": {"name": "HSE06, without phonons or spin–orbit coupling, but for the values that name the coupling", "program": "dft", "known_error": "In our tests on 150 semiconductors to which it gave 1 to 4 eV, HSE06 missed the measured gap by 0.3 eV on average, and was up to about 1 eV too narrow in ionic ones."}, "notes": ["HSE06's band edges were sought on its k-mesh, at points where the ground state's bands lie at or near their edges, and where its own levels pointed to a narrower gap. So a place that symmetry doesn't fix is usually taken from those bands, and is only rough.", "Coordinates of k are in the reciprocal axes of the conventional cell."], "caution": "The crystal's structure or ground state is in some doubt; see the notes after the results.", "structure": {"cell": {"a": 8.02, "b": 10.935, "c": 7.973}, "sites": [["Cs", "4a", 0, 0.0692, 0], ["Rb", "4a", 0, 0.4014, 0.2182], ["Se", "4a", 0, 0.2882, 0.6657], ["Se", "8b", 0.2313, 0.3331, 0.8427]], "relaxed_in": "r²SCAN+rVV10", "starting_structure": "a calculated one, made by putting other elements into a structure from the Materials Project or the Crystallography Open Database and relaxing it with the learned potential PET-OMat"}, "values": {"band_gap_eV": 1.7, "gap_type": "indirect", "valence_top_at": "near k = (0.61, 0, 0)", "conduction_bottom_at": "zone-boundary point k = (0, 1, 0)", "least_direct_gap_eV": 1.79, "least_direct_gap_at": "zone-boundary point k = (0, 1, 0)", "band_gap_with_spin_orbit_eV": 1.69}, "ground_state": {"method": "r²SCAN+rVV10", "program": "dft", "energy_above_hull_meV_per_atom": 0, "band_gap_eV": 1.06, "magnetic_order": "none"}, "notes_on_the_results": {"notes": ["The gap with spin–orbit coupling is HSE06's, less the 0.01 eV that the coupling takes from the gap in r²SCAN on this structure.", "The remaining notes are on the crystal's structure and ground state.", "Learned potentials relaxed some other structures of this formula and put them higher, and DFT didn't calculate them, so one may still be lower."]}, "run_times": {"this_property": ["HSE06 single point with band energies (10 atoms, 48 k-points, bands at 5 k-points): 40 s on 16 vCPUs (Intel Xeon).", "r²SCAN single point, 2 runs (10 atoms): 19 s (32 k-points) and 43 s (128 k-points) on 4 vCPUs (Intel Xeon).", "r²SCAN single point with band energies, 3 runs (10 atoms, 32 k-points): from 18 s (bands at 11 k-points) to 37 s (bands at 54 k-points) on 4 vCPUs (Intel Xeon), summing to 79 s.", "r²SCAN+SOC single point with band energies (10 atoms, 32 k-points, with a search for the band edges over many further k-points): 63 s on 16 vCPUs (Intel Xeon).", "Together these used 37 vCPU-minutes.", "Of these, the runs added for a study of the band edges with spin–orbit coupling (methods run: r²SCAN, r²SCAN+SOC) used 26 vCPU-minutes.", "A calculation may also rest on runs that weren't added for it."]}}